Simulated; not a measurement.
{"formula": "W2Pd3Pt4", "space_group": "C2/m", "property": "electric field gradients and quadrupole couplings", "method": {"name": "r²SCAN", "program": "our DFT code", "known_error": "These runs use's own PAW data, which differ from the ground state's."}, "notes": ["The gradients are for atoms at rest. Vzz is the tensor's principal value of largest size. A coupling is the size of eQVzz/h, for the isotope's tabulated quadrupole moment Q (Stone, IAEA, INDC(NDS)-0833, 2021). A site's number counts its element's sites in the structure's order.", "Spin–orbit coupling is left out, which can move the gradients at and beside W and Pt. In our tests it moved some heavy elements' by next to nothing, and Bi's in Bi₂Se₃ by over half."], "caution": "Some of these results are doubtful; see the notes after them.", "values": {"sites": {"W": {"Vzz_1e21_V_per_m2": 6.52, "asymmetry": 0.42}, "Pd1": {"Vzz_1e21_V_per_m2": -5.79, "asymmetry": 0.4, "isotope": "105Pd", "quadrupole_coupling_size_MHz": 92.4, "highest_NQR_line_MHz": 26.9}, "Pd2": {"Vzz_1e21_V_per_m2": -4.22, "asymmetry": 0.21, "isotope": "105Pd", "quadrupole_coupling_size_MHz": 67.3, "highest_NQR_line_MHz": 20.0}, "Pt1": {"Vzz_1e21_V_per_m2": -3.48, "asymmetry": 0.07, "Vzz_axis": "at 63° to its shortest bond (to Pd)"}, "Pt2": {"Vzz_1e21_V_per_m2": -2.21, "asymmetry": 0.71, "Vzz_axis": "at 53° to its shortest bond (to Pt)"}}}, "structure": {"cell": {"a": 8.739, "b": 3.897, "c": 8.321, "beta": 107.65}, "sites": [["W", "4i", 0.3304, 0, 0.7712], ["Pd", "2a", 0, 0, 0], ["Pd", "4i", 0.328, 0, 0.442], ["Pt", "4i", 0.001, 0, 0.3252], ["Pt", "4i", 0.3321, 0, 0.1083]], "relaxed_in": "r²SCAN", "starting_structure": "a calculated one from the Alexandria database"}, "ground_state": {"method": "r²SCAN", "program": "our DFT code", "energy_above_hull_meV_per_atom": 17, "magnetic_order": "none"}, "notes_on_the_results": {"notes": ["By Löwdin's projections in our DFT code, Pt1's d orbitals hold 8.90 electrons, and dxy + dx²−y² − (dxz + dyz)/2 − dz² is −0.01, with z along the axis of Vzz; Pt2's d orbitals hold 8.89 electrons, and dxy + dx²−y² − (dxz + dyz)/2 − dz² is 0.00, with z along the axis of Vzz. These counts move charge from anions to cations, so they compare only between sites with like neighbours, and to about 0.03 electron. A positive imbalance makes Vzz more positive, but uneven p orbitals, which aren't counted, often outweigh it.", "The gradient at Pd1, Pd2, Pt1 and Pt2 is what is left of large parts that cancel. In our repeats of gradients over 0.3 × 10²¹ V/m² that passed our other checks, our DFT code's and VASP's sizes differed by over a quarter at 3 of 36 sites of Pd.", "At W, Pd1 and Pd2, a coarser mesh of k-points may change the gradient by up to a quarter, or by 0.04 × 10²¹ V/m² where it is small.", "We haven't compared a gradient at W, Pt1 and Pt2 with measurement, so the known error doesn't cover it."]}, "run_times": {"this_property": ["Our DFT code, r²SCAN single point with electric field gradients (9 atoms, 3,072 k-points): 39 s on 16 vCPUs (Intel Xeon).", "Our DFT code, r²SCAN single point with electric field gradients on a coarser k-mesh as a check (9 atoms, 1,512 k-points): 83 s on 4 vCPUs (Intel Xeon).", "Our DFT code, r²SCAN single point (9 atoms, 675 k-points): 24 s on 16 vCPUs (AMD EPYC).", "Together these used 22 vCPU-minutes."]}}